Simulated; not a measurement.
{"what": "the Cl 2p, Zr 3d, Ti 2p and O 1s XPS lines at a defect", "defect": "Cl in place of O", "place": "2.3 Å from the electrode's outer plane at interface 1", "stack": "monoclinic ZrO₂(010) between TiN(001) electrodes", "series": ["XPS lines: Cl in place of O at the interface, for monoclinic ZrO₂ between electrodes, by the electrode"], "model": "The clean cell has 288 atoms and an area of 108 Å², with sides of 10.7 and 10.8 Å. It repeats the electrode and the oxide with no vacuum, so it's a shorted capacitor with two interfaces, whose outer planes of metal are 21.6 Å apart. The electrode is 5 atomic planes of rock-salt TiN(001). It's strained by +3.3% and −2.3% in the plane, to fit the oxide, which has r²SCAN's lattice. The oxide has its exact formula, with no further oxygen for the electrode. From interface 1 to 2, its planes of 8 cations have 12, 12, 16, 16, 16, 16, 13 and 11 O atoms before, between and after them. The electrode has drawn O outwards, so that the oxide's outer layers are rebuilt and have O vacancies of their own. The learned potential PET-MAD annealed its faces from 2200 K, with springs that kept the electrode whole and the layers from mixing. r²SCAN took the lowest of 3 such stacks, tried 14 local disturbances on it (none of the last round lowered it by over 0.06 eV), and relaxed its atoms and period. It is one model, and a real interface has many structures. This stack's scavenging energies on an inner site of N are for the electrode's middle plane. ", "method": "XPS binding energies by ΔSCF in VASP 6.6.1, with plane waves to 420 eV and PAW potentials, in the meta-GGA r²SCAN, the meta-GGA LAK and the GGA PBEsol, each self-consistent. A binding energy is the total energy with one core electron taken from one atom, less the ground state's, with the atoms held. The valence electrons relax about the hole. The hole is spherical and has no spin, and the other core electrons are frozen, so there are no multiplets, spin–orbit splittings, satellites or widths. The structures were relaxed beforehand in our DFT code's r²SCAN. The runs have the one k-point (¼, ¼, 0), 0.2 eV of Gaussian smearing and no spin. The electron goes to the Fermi level, so the cell stays neutral. The hole's periodic images are removed by this study's own model of a Gaussian charge between grounded plates, with the oxide's calculated optical permittivity. The metal's electrons screen the hole, partly on its own atom, whose gain is counted in the bands within about 1 eV of the Fermi level. Holes are made only in the metal and within about 5.5 Å of it, since in so small a cell a further one and its images can pull the oxide's conduction band down to the Fermi level. The defect has the lowest form that a search found near its site, from starts that were built by rule or proposed by learned potentials. It's named as it was built, and its bonds show what it became. Only a few of the added and near atoms have a hole. Most near ones were picked for a bond to an added atom or for the largest change of their potential in our DFT code, so they aren't typical. The Fermi level sets its charge. Its own images are removed by that model too, with the static permittivity and a charge that is fitted to the far atoms' levels. The PAW files are Cl_GW, N, O, Ti_sv and Zr_sv. Where mixing didn't settle, a run went on by direct minimisation, and any error from FEXCP is that first try's.", "known_errors": "Against measurements, this study's HSE06 values (r²SCAN's at metals) were off on average by 0.32 eV (28.4%) in 55 shifts of atoms at interfaces or defects (with the right sign in 50 of the 51 of 0.3 eV or more), 0.33 eV (12.1%) in 16 shifts between layers (with the right sign in 16 of the 16 of 0.3 eV or more) and 0.42 eV (42% of a typical shift of 1 eV) in 38 lines counted from another element's or from a metal's Fermi level. Our marks are 25% with nine right signs in ten for each of the first two groups, and 0.5 eV for the third. By those, the first misses. Without GeO₂'s values, whose miss led us to change Ge's PAW file, the first group was 0.29 eV (26.6%) off, and the first misses. 49 more measured values have no calculated one. A measured peak's assignment to a bonding is itself often inferred, and some were measured on another shell, as Ga's and Ge's 3d. Of the shifts in the first two groups, O's 12 were 0.50 eV (32.1%) off. As a test of the frozen core, HSE06's shifts between gas molecules were set against all-electron ΔSCF in PySCF: Cl 2p was, on average over 2 shifts, 0.04 eV (4%) too large; Zr 3d was, in one shift, 0.09 eV (4%) too large; Ti 2p was, in one shift, 0.29 eV (7%) too large; O 1s was, on average over 15 shifts, 0.02 eV (1%) off. The oxide's binding energies include this model's interface dipole, and are probably too high: against 18 measurements, such stacks' barriers for electrons in our DFT code's HSE06 were 0.8 eV off on average (25%) with oxidised interfaces and 1.3 eV (42%) with stoichiometric ones, mostly too low. In r²SCAN, in two stacks on Ru, a 4 × 4 mesh of k-points lowered the metal's line by 0.12 to 0.13 eV, which can be most of a metal atom's shift, and six of the oxide's by up to 0.06 eV (6% of a shift of 1 eV). In four stacks, twice the area moved eight of the oxide's lines by −0.07 to +0.12 eV. It raised most those whose hole draws part of an electron into the oxide, as happens where the barrier is low. ", "notes": ["With the defect, 12 bonds beyond the defect's own atoms have formed or broken, so the changes include a rearrangement of the stack.", "The electrode has drawn O outwards, so that the oxide's outer layers are rebuilt and have O vacancies of their own. This stack's scavenging energies on an inner site of N are for the electrode's middle plane. ", "No value is given where the hole and its periodic images pull an empty level of the oxide down to the Fermi level, and so draw electrons from the metal, which sudden photoemission need not do. That is so in r²SCAN, LAK and PBEsol for Zr153 in the clean stack, Zr253 in the clean stack, O141 in the clean stack, O258 in the clean stack and O148 in the clean stack.", "A hole within 3.5 Å of the metal can take much of an electron from it. Its value is then that of this well-screened state, which lies up to about 1 eV under the poorly screened one, may hold only part of the line's intensity, and doesn't count in a mean line. That is so in r²SCAN, LAK and PBEsol for Zr276 in the clean stack, Zr136 in the clean stack and Zr136 with the defect.", "With spin, our DFT code's r²SCAN gives some of the clean stack's atoms moments of up to 0.4 μB, which these runs lack."], "conventions": "A shift is positive where the binding energy is higher, and counts from a layer's mean line in the clean stack: Zr 3d and O 1s from that of the monoclinic ZrO₂(010) and Ti 2p from that of the electrode. A mean line is that of the layer's regular inner atoms, with their mean initial state and the mean screening of up to three of them. In the oxide they are those 3 to 5.5 Å from the metal, which screens them more than it would a thick film, and so unevenly that this zero is uncertain by a few tenths of an eV. A shift's initial-state part is that of the core's Kohn–Sham level in the ground state, and its final-state part is the rest, which comes from how the hole is screened. Each binding energy is calculated as a difference from the same line in a gas, and put on an absolute scale by the measured Cl 2p₃/₂ at 207.22 eV in HCl (as given in Jolly, Lawrence Berkeley Laboratory report LBL-2565, 1974, on an old scale that is probably about 0.2 eV low), Ti 2p₃/₂ at 465.4 eV in TiCl₄ (as given in Kahk, Faraday Discuss., 236, 364, 2022) and O 1s at 539.9 eV in H₂O (as given in Huang, J. Chem. Theory Comput., 20, 7990, 2024). A shift uses no measured value. Bader charges are our DFT code's, in r²SCAN, without the hole. Atoms keep their numbers in the clean stack. A depth counts from the plane that divides two layers, which an interface's own atoms can lie on either side of. Added atoms follow the last. A change is an atom's binding energy with the defect, less its own in the clean stack. Places in Å count from the defect's centre, with z across the layers.", "mean_lines_of_the_clean_stack": [{"line": "Ti 2p", "layer": "electrode", "inner_atoms": 12, "of_which_a_hole_counts_in_the_mean": 1, "shift_eV": "the zero", "Ti 2p₃/₂ binding energy from the Fermi level, eV": {"r²SCAN": 455.12, "LAK": 454.99, "PBEsol": 455.56}, "standard_deviation_of_their_initial_state_shifts_in_PBEsol_eV": 0.02}, {"line": "Zr 3d", "layer": "monoclinic ZrO₂(010)", "inner_atoms": 10, "of_which_a_hole_counts_in_the_mean": 0, "shift_eV": "the zero", "standard_deviation_of_their_initial_state_shifts_in_PBEsol_eV": 0.23}, {"line": "O 1s", "layer": "monoclinic ZrO₂(010)", "inner_atoms": 25, "of_which_a_hole_counts_in_the_mean": 0, "shift_eV": "the zero", "standard_deviation_of_their_initial_state_shifts_in_PBEsol_eV": 0.17}], "the_same_atoms_in_the_clean_stack": [{"atom": "Zr136", "place": "2.3 Å into the monoclinic ZrO₂(010) from the electrode's outer plane at interface 1", "bonds_angstrom": {"O128": 2.021, "O124": 2.028, "O150": 2.09, "O145": 2.147, "O125": 2.193, "N101": 2.222}, "bader_charge": 2.6, "Zr 3d binding energy from the Fermi level, less that of gaseous ZrF₄ from the vacuum, eV": {"r²SCAN": -9.67, "LAK": -9.56, "PBEsol": -9.61}, "its_gain_of_electrons_with_the_hole_in_r²SCAN": 0.7}, {"atom": "Ti105", "place": "in the electrode's outer plane at interface 1", "bonds_angstrom": {"N75": 2.044, "O124": 2.067, "N101": 2.081, "N106": 2.141, "N98": 2.151, "N102": 2.159}, "bader_charge": 1.87, "Ti 2p shift, eV": {"r²SCAN": 0.03, "LAK": 0.04, "PBEsol": 0.01}, "parts_of_PBEsol's_shift_eV": {"initial_state": 0.04, "final_state": -0.03}, "Ti 2p₃/₂ binding energy from the Fermi level, eV": {"r²SCAN": 455.15, "LAK": 455.03, "PBEsol": 455.57}}, {"atom": "O128", "place": "2.0 Å into the monoclinic ZrO₂(010) from the electrode's outer plane at interface 1", "bonds_angstrom": {"Zr136": 2.021, "Ti104": 2.043, "Zr132": 2.057}, "bond_angles_degrees": [98, 106, 156], "bader_charge": -1.3, "O 1s binding energy from the Fermi level, eV": {"r²SCAN": 530.4, "LAK": 530.41, "PBEsol": 530.44}, "its_gain_of_electrons_with_the_hole_in_r²SCAN": -0.01}], "with_the_defect": [{"place": "2.3 Å into the monoclinic ZrO₂(010) from the electrode's outer plane at interface 1", "new_bonds_angstrom": {"Ti105–Cl289": 2.54, "O122–Zr134": 2.44, "O125–Zr154": 2.21, "O125–Zr158": 2.16, "Zr129–O140": 2.42, "Zr130–Cl289": 2.53, "Zr134–O137": 2.4, "Zr136–O140": 2.1, "Zr136–Cl289": 2.61}, "broken_bonds_angstrom": {"N108–Zr133": 3.47, "Ti113–O125": 4.27, "O125–Zr136": 2.88, "Zr133–O137": 2.83, "Zr134–O148": 3.06, "O140–Zr158": 3.25}, "atoms_with_a_hole": [{"atom": "Cl289", "which": "added", "place": "2.3 Å into the monoclinic ZrO₂(010) from the electrode's outer plane at interface 1", "bonds_angstrom": {"Zr130": 2.526, "Ti105": 2.536, "Zr136": 2.607}, "bond_angles_degrees": [76, 101, 134], "bader_charge": -0.73, "Cl 2p₃/₂ binding energy from the Fermi level, eV": {"r²SCAN": 199.89, "LAK": 199.97, "PBEsol": 199.78}, "its_gain_of_electrons_with_the_hole_in_r²SCAN": 0.02}, {"atom": "Zr136", "which": "bonded to the added Cl", "place": "2.8 Å into the monoclinic ZrO₂(010) from the electrode's outer plane at interface 1", "bonds_angstrom": {"O128": 1.922, "O150": 1.996, "O145": 2.072, "O140": 2.102, "Cl289": 2.607, "N101": 2.868}, "bader_charge": 2.55, "Zr 3d binding energy from the Fermi level, less that of gaseous ZrF₄ from the vacuum, eV": {"r²SCAN": -9.29, "LAK": -9.24, "PBEsol": -9.23}, "its_gain_of_electrons_with_the_hole_in_r²SCAN": 0.9, "change_eV": {"r²SCAN": 0.38, "LAK": 0.33, "PBEsol": 0.38}, "parts_of_PBEsol's_change_eV": {"initial_state": 0.65, "final_state": -0.27}}, {"atom": "Ti105", "which": "bonded to the added Cl", "place": "in the electrode's outer plane at interface 1", "bonds_angstrom": {"N75": 2.021, "N101": 2.052, "N102": 2.115, "N98": 2.183, "N106": 2.192, "Cl289": 2.536}, "bader_charge": 1.78, "Ti 2p shift, eV": {"r²SCAN": -0.17, "LAK": -0.17, "PBEsol": -0.16}, "parts_of_PBEsol's_shift_eV": {"initial_state": -0.15, "final_state": -0.01}, "Ti 2p₃/₂ binding energy from the Fermi level, eV": {"r²SCAN": 454.95, "LAK": 454.83, "PBEsol": 455.39}, "change_eV": {"r²SCAN": -0.2, "LAK": -0.2, "PBEsol": -0.18}, "parts_of_PBEsol's_change_eV": {"initial_state": -0.19, "final_state": 0.01}}, {"atom": "O128", "which": "3.3 Å from the defect's centre", "place": "2.0 Å into the monoclinic ZrO₂(010) from the electrode's outer plane at interface 1", "bonds_angstrom": {"Zr136": 1.922, "Zr132": 2.07, "Ti104": 2.071}, "bond_angles_degrees": [108, 110, 138], "bader_charge": -1.29, "O 1s binding energy from the Fermi level, eV": {"r²SCAN": 531.04, "LAK": 531.05, "PBEsol": 531.05}, "its_gain_of_electrons_with_the_hole_in_r²SCAN": -0.01, "change_eV": {"r²SCAN": 0.65, "LAK": 0.65, "PBEsol": 0.61}, "parts_of_PBEsol's_change_eV": {"initial_state": 0.51, "final_state": 0.1}}], "near_atoms_angstrom": {"Cl289": [0.0, 0.0, 0.0], "Zr130": [-2.21, 1.21, -0.1], "Ti105": [-0.26, 0.63, -2.44], "Zr136": [2.46, 0.75, 0.43], "O125": [1.52, -1.64, 1.73], "O142": [-1.72, 1.12, 2.03], "N102": [-0.66, -1.45, -2.42], "N101": [1.75, 0.22, -2.3], "O150": [1.6, 0.97, 2.22], "O126": [-2.88, -0.85, -0.29], "O128": [2.09, 2.48, -0.32], "O149": [-1.54, -1.94, 2.15], "Ti113": [1.38, -1.89, -2.53], "N106": [-2.39, 1.11, -2.26], "Zr156": [-0.07, 1.99, 3.03], "N98": [-0.02, 2.79, -2.33], "O145": [3.54, -0.91, -0.17]}, "PBEsol's initial-state changes of the near atoms' lines, with no hole, eV": {"Zr130 3d": 0.23, "Ti105 2p": -0.19, "Zr136 3d": 0.65, "O125 1s": 0.46, "O142 1s": 0.07, "N102 1s": 0.04, "N101 1s": -0.11, "O150 1s": 0.22, "O126 1s": 0.09, "O128 1s": 0.51, "O149 1s": -0.21, "Ti113 2p": -0.42, "N106 1s": 0.11, "Zr156 3d": -0.05, "N98 1s": 0.12, "O145 1s": 0.31}}], "agreement_of_the_functionals_on_the_changes": {"margin": 0.1, "all methods": {"on_each_atom's_sign": {"agree": 3, "disagree": 0}, "on_each_pair's_order": {"agree": 3, "disagree": 0}}, "LAK against r²SCAN": {"on_each_atom's_sign": {"agree": 3, "disagree": 0}, "on_each_pair's_order": {"agree": 3, "disagree": 0}, "mean_difference": -0.0167, "mean_absolute_difference_as_percent_of_the_mean_size": 4.1, "mean_absolute_difference_in_changes_between_atoms_as_percent_of_their_mean_size": 5.9}, "PBEsol against r²SCAN": {"on_each_atom's_sign": {"agree": 3, "disagree": 0}, "on_each_pair's_order": {"agree": 3, "disagree": 0}, "mean_difference": -0.00667, "mean_absolute_difference_as_percent_of_the_mean_size": 4.9, "mean_absolute_difference_in_changes_between_atoms_as_percent_of_their_mean_size": 7.1}}, "median minutes for one hole on 32 CPUs, with each functional starting from the last one's orbitals": {"PBEsol": 13.4, "r²SCAN": 9.1, "LAK": 8.7}, "run_times": ["single points of the ground state in VASP, in PBEsol, then r²SCAN, then LAK, 2 runs (288 atoms): 2,995 to 5,636 s each on 32 vCPUs (AMD EPYC, Intel Xeon).", "single points with a core hole in VASP, in PBEsol, then r²SCAN, then LAK, 14 runs (288 atoms): 1,090 to 3,528 s each on 32 vCPUs (AMD EPYC, Intel Xeon)."]}